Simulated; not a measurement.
{"formula": "AcAsO3", "space_group": "P2_1/m", "property": "relaxed structure and formation energy", "method": {"name": "r²SCAN", "program": "dft", "known_error": "On oxides and halides in our tests, it missed measured formation enthalpies by 0.07 eV per atom and volumes by 1% on average."}, "notes": ["A learned potential took the relaxation's first steps, and DFT finished it. No distortion of lower symmetry was looked for, except any that an order of spins or orbitals brings, so the crystal may be unstable against one.", "The values with spin–orbit coupling rest on a further run, with no atom moved. All the others leave it out.", "The hull is built from a list of measured and predicted phases of these elements, in the same method. Most of those were relaxed by a learned potential and then loosely by DFT, which in a few left the potential's cell as it was.", "A label such as O1 counts that element's sites, in the structure's order.", "The formation energy is relative to fcc Ac, black As (not its usual form) and O₂ molecules.", "Our list of phases has no other structure of this formula, so none was compared.", "Actinium has no stable isotope, so this crystal is radioactive.", "The gap in r²SCAN is typically 20 to 30% too narrow, by our tests."], "values": {"formation_energy_eV_per_atom": -2.711, "energy_above_hull_meV_per_atom": 0, "cohesive_energy_eV_per_atom": 5.69, "band_gap_eV": 3.49, "gap_is_direct": true, "least_direct_gap_eV": 3.49, "density_g_per_cm3": 7.58, "volume_Å3_per_atom": 15.33, "magnetic_order": "none", "formation_energy_with_spin_orbit_eV_per_atom": -2.705, "band_gap_with_spin_orbit_eV": 3.49, "least_direct_gap_with_spin_orbit_eV": 3.49, "dimensions_of_bonding": 3, "is_polar": false, "nearest_neighbours_Å": {"As–O": 1.77, "Ac–O": 2.64}, "neighbours": {"Ac": "9 O at 2.64 to 2.93 Å and 2 As at 3.41 and 3.45 Å [2 more As at 3.56 Å]", "As": "3 O at 1.77 Å and 2 Ac at 3.41 and 3.45 Å", "O1": "1 As at 1.77 Å and 3 Ac (1 at 2.71 and 2 at 2.93 Å)", "O2": "1 As at 1.77 Å and 3 Ac (1 at 2.64, 1 at 2.65 and 1 at 2.72 Å)"}, "lowest_mixture_of_other_formulas": [{"formula": "AcAsO4", "space_group": "P2_1/c", "share_of_atoms": 0.72, "formation_energy_eV_per_atom": -2.647, "structure_is_by_analogy": true}, {"formula": "Ac2O3", "space_group": "P-3m1", "share_of_atoms": 0.2, "formation_energy_eV_per_atom": -3.6, "structure_is_from": "the Materials Project"}, {"formula": "As", "share_of_atoms": 0.08}], "energy_above_that_mixture_meV_per_atom": -85}, "structure": {"cell": {"a": 4.56, "b": 5.417, "c": 6.462, "beta": 106.22}, "sites": [["Ac", "2e", 0.1617, 0.25, 0.2929], ["As", "2e", 0.425, 0.25, 0.8484], ["O", "2e", 0.8212, 0.25, 0.8759], ["O", "4f", 0.3111, 0.0061, 0.6608]], "relaxed_in": "r²SCAN", "before_relaxation": {"source": "a guess, made by putting other elements into another crystal's structure, and relaxing or resizing it with learned potentials", "space_group": "P2_1/m", "cell": {"a": 4.513, "b": 5.375, "c": 6.427, "beta": 105.94}, "sites": [["Ac", "2e", 0.1587, 0.25, 0.2983], ["As", "2e", 0.4305, 0.25, 0.8495], ["O", "2e", 0.8268, 0.25, 0.8711], ["O", "4f", 0.3097, 0.0068, 0.6562]]}}, "notes_on_the_results": {"notes": ["Through its 9 O, Ac shares edges with 8 Ac and 3 As, and corners with 2 Ac and 3 As. Through its 3 O, As shares edges with 3 Ac, and corners with 3 Ac.", "The relaxed crystal is itself among the listed phases, one built by analogy with a form of LaAsO₃.", "No moments survive from a start with parallel spins.", "The band gap is direct, at a point near k = (0.5, 0.21, −0.5). Here k is in the reciprocal axes of the conventional cell."]}, "run_times": {"relaxation_and_ground_state": ["The learned potential PET-MAD, first guess at the structure, which DFT may not use (10 atoms): 13 s on 4 vCPUs (AMD EPYC).", "r²SCAN single point, 3 runs (10 atoms): from 13 s (40 k-points) to 46 s (240 k-points) on 4 vCPUs (Intel Xeon), summing to 1.7 min.", "r²SCAN relaxation (10 atoms, 60 k-points, 10 steps): 2.4 min on 4 vCPUs (Intel Xeon).", "r²SCAN single point with band energies, 2 runs (10 atoms, 60 k-points): 22 s (bands at 16 k-points) and 68 s (bands at 130 k-points) on 4 vCPUs (Intel Xeon).", "r²SCAN+SOC single point with band energies (10 atoms, 40 k-points, bands at 13 k-points): 12 s on 16 vCPUs (AMD EPYC).", "Together these used 26 vCPU-minutes."]}}